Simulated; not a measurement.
{"formula": "Mg5Ga5Al2", "space_group": "C2/m", "property": "relaxed structure and formation energy", "method": {"name": "r²SCAN", "program": "dft", "known_error": "On alloys and other crystals with few anions or none in our tests, it missed measured formation enthalpies by 0.05 eV per atom and volumes by 1.5% on average. Its competing phases and elements may have used any of our builds. Put on one zero, their energies agreed within 0.13 meV per atom in nine of ten, but about one magnetic run in fifty ended in another state."}, "notes": ["A learned potential took the relaxation's first steps, and DFT finished it. No distortion of lower symmetry was looked for, except any that an order of spins or orbitals brings, so the crystal may be unstable against one.", "The hull is built from a list of measured and predicted phases of these elements, in the same method. Most of those were relaxed by a learned potential and then loosely by DFT, which in a few left the potential's cell as it was.", "The states at the Fermi level are averaged over about 0.1 eV.", "A label such as Mg1 counts that element's sites, in the structure's order.", "The formation energy is relative to hcp Mg, α-Ga and fcc Al.", "Our list of phases has no other structure of this formula, so none was compared."], "structure": {"cell": {"a": 14.687, "b": 4.363, "c": 9.012, "beta": 128.41}, "sites": [["Mg", "2a", 0, 0, 0], ["Mg", "4i", 0.0816, 0, 0.7606], ["Mg", "4i", 0.1844, 0, 0.5384], ["Ga", "2d", 0, 0.5, 0.5], ["Ga", "4i", 0.27, 0, 0.1764], ["Ga", "4i", 0.4276, 0, 0.7277], ["Al", "4i", 0.3514, 0, 0.9566]], "relaxed_in": "r²SCAN", "before_relaxation": {"source": "a calculated one from the Alexandria database", "space_group": "C2/m", "cell": {"a": 14.815, "b": 4.404, "c": 8.95, "beta": 127.07}, "sites": [["Mg", "2a", 0, 0, 0], ["Mg", "4i", 0.0837, 0, 0.7622], ["Mg", "4i", 0.1854, 0, 0.5359], ["Ga", "2d", 0, 0.5, 0.5], ["Ga", "4i", 0.2696, 0, 0.1838], ["Ga", "4i", 0.4276, 0, 0.7292], ["Al", "4i", 0.3508, 0, 0.9581]]}}, "values": {"formation_energy_eV_per_atom": -0.073, "energy_above_hull_meV_per_atom": 73, "cohesive_energy_eV_per_atom": 2.57, "band_gap_eV": 0.0, "states_at_fermi_level_per_eV_per_atom": 0.32, "unenhanced_sommerfeld_coefficient_mJ_per_K2_per_mol_of_atoms": 0.76, "density_g_per_cm3": 3.85, "volume_Å3_per_atom": 18.86, "magnetic_order": "none", "dimensions_of_bonding": 3, "is_polar": false, "nearest_neighbours_Å": {"Ga–Al": 2.59, "Ga–Ga": 2.77, "Mg–Ga": 2.85, "Mg–Al": 2.93}, "neighbours": {"Mg1": "4 Al at 2.93 Å, 6 Ga (4 at 2.94 and 2 at 3.23 Å) and 2 Mg at 3.05 Å", "Mg2": "7 Ga at 2.87 to 3.02 Å, 3 Al (2 at 3.02 and 1 at 3.18 Å) and 3 Mg (1 at 3.05, 1 at 3.07 and 1 at 3.17 Å)", "Mg3": "7 Ga at 2.85 to 3.32 Å, 1 Al at 2.96 Å and 4 Mg (1 at 3.07, 1 at 3.17 and 2 at 3.26 Å)", "Ga1": "4 Ga (2 at 2.77 and 2 at 2.84 Å) and 8 Mg (4 at 2.87 and 4 at 3.32 Å) [cuboctahedron]", "Ga2": "3 Al (2 at 2.59 and 1 at 2.88 Å), 1 Ga at 2.77 Å and 6 Mg at 2.88 to 3.23 Å", "Ga3": "2 Al at 2.67 and 2.89 Å, 1 Ga at 2.84 Å and 7 Mg at 2.85 to 3.02 Å", "Al": "5 Ga at 2.59 to 2.89 Å and 6 Mg at 2.93 to 3.18 Å"}, "shortest_distances_of_other_pairs_Å": {"Al–Al": 3.93}, "lowest_mixture_of_other_formulas": [{"formula": "MgGa", "space_group": "Cmcm", "share_of_atoms": 0.5, "formation_energy_eV_per_atom": -0.173, "structure_is_by_analogy": true}, {"formula": "MgGaAl", "space_group": "Pnma", "share_of_atoms": 0.5, "formation_energy_eV_per_atom": -0.119, "structure_is_from": "Alexandria"}], "energy_above_that_mixture_meV_per_atom": 73}, "notes_on_the_results": {"notes": ["No moments survive from a start with parallel spins."]}, "run_times": {"relaxation_and_ground_state": ["The learned potential PET-MAD, first guess at the structure, which DFT may not use (12 atoms): 12 s on 4 vCPUs (Intel Xeon).", "r²SCAN single point, 2 runs (12 atoms): 11 s (135 k-points, light settings) and 13 s (48 k-points, spin-polarised) on 4 vCPUs (AMD EPYC).", "r²SCAN single point, 2 runs (12 atoms): 10 s (135 k-points, spin-polarised, light settings) and 11 s (432 k-points) on 16 vCPUs (AMD EPYC).", "r²SCAN relaxation, 2 runs (12 atoms, 6 steps): 13 s (160 k-points) and 23 s (432 k-points) on 16 vCPUs (AMD EPYC).", "r²SCAN single point with band energies (12 atoms, 225 k-points, bands at 315 k-points): 14 s on 16 vCPUs (AMD EPYC).", "Together these used 21 vCPU-minutes."]}}